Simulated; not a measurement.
{"series": "Hf0.5Zr0.5O2 with 1 X on cation sites, 1 Sc on cation sites and 1 anion vacancy, in a cell of 32 formula units, stress-free", "what_changes": "the element X", "about": "These values are gathered from the members' own records, and the series may have further members that aren't given here. A pair of members is compared in the methods that have both. The methods disagree on it if two put it in opposite orders, each by more than any stated margin, and it's otherwise too close to tell if one is within that margin. Signs are counted likewise. A percentage is null where the mean size is within the margin. Agreement between methods doesn't show that they're right.", "quantities": [{"quantity": "the monoclinic (P2₁/c) phase's energy over the polar phase's, in meV per formula unit", "methods_and_checks": ["DFT, from structures that the learned potential PET-MAD proposed. Each semilocal functional has its own relaxations, and any other method is a single point on those of r²SCAN+rVV10. The nearest checks against measurements follow, for r²SCAN+rVV10. The tetragonal phase's energy over the monoclinic's at 0 K, against the heats of that change in hot HfO2 and ZrO2: 28% too high on 2 values (mark 30%); the change is 98% off. This missed our marks. Whether the dopants with which one lab found a high remanent polarisation (Y, La, Sr, Ba, Nd, Sm and Er) favour polar over monoclinic HfO2, at 6.25%, more than those with a low one (Al, Ga, In, Mg, Co and Ni): 42 of 42 pairs go the right way. This met our marks. The order within either group wasn't tested. Which way HfO2's phases move with more Y, Sr, Ba, Mg or Ce, against experiment: 5 of 6 go the right way. This met our marks. The wrong one is Mg's."], "members": [{"member": "La", "r²SCAN+rVV10": -24.9, "r²SCAN": -41.4, "PBEsol": -41.4, "LDA": -28.6, "HSE06": -51.9}, {"member": "Al", "r²SCAN+rVV10": -38.7, "r²SCAN": -52.0, "PBEsol": -55.5, "LDA": -45.2, "HSE06": -61.0}, {"member": "Y", "r²SCAN+rVV10": -33.9, "r²SCAN": -49.5, "PBEsol": -50.3, "LDA": -38.3, "HSE06": -59.9}, {"member": "Gd", "r²SCAN+rVV10": -32.2, "r²SCAN": -48.6, "PBEsol": -50.5, "LDA": -37.8, "HSE06": -59.7}, {"member": "Ga", "r²SCAN+rVV10": -38.0, "r²SCAN": -53.7, "PBEsol": -54.4, "LDA": -42.1, "HSE06": -63.5}], "agreement": {"margin": 2.0, "all methods": {"on_each_member's_sign": {"agree": 5, "disagree": 0}, "on_each_pair's_order": {"agree": 6, "disagree": 1, "too_close_to_tell": 3}}, "r²SCAN against r²SCAN+rVV10": {"on_each_member's_sign": {"agree": 5, "disagree": 0}, "on_each_pair's_order": {"agree": 8, "disagree": 0, "too_close_to_tell": 2}, "mean_difference": -15.5, "mean_absolute_difference_as_percent_of_the_mean_size": 46.2, "mean_absolute_difference_in_changes_between_members_as_percent_of_their_mean_size": 21.6}, "PBEsol against r²SCAN+rVV10": {"on_each_member's_sign": {"agree": 5, "disagree": 0}, "on_each_pair's_order": {"agree": 8, "disagree": 0, "too_close_to_tell": 2}, "mean_difference": -16.9, "mean_absolute_difference_as_percent_of_the_mean_size": 50.3, "mean_absolute_difference_in_changes_between_members_as_percent_of_their_mean_size": 12.6}, "LDA against r²SCAN+rVV10": {"on_each_member's_sign": {"agree": 5, "disagree": 0}, "on_each_pair's_order": {"agree": 8, "disagree": 0, "too_close_to_tell": 2}, "mean_difference": -4.86, "mean_absolute_difference_as_percent_of_the_mean_size": 14.5, "mean_absolute_difference_in_changes_between_members_as_percent_of_their_mean_size": 21.3}, "HSE06 against r²SCAN+rVV10": {"on_each_member's_sign": {"agree": 5, "disagree": 0}, "on_each_pair's_order": {"agree": 6, "disagree": 0, "too_close_to_tell": 4}, "mean_difference": -25.7, "mean_absolute_difference_as_percent_of_the_mean_size": 76.5, "mean_absolute_difference_in_changes_between_members_as_percent_of_their_mean_size": 35.6}}}, {"quantity": "the tetragonal (P4₂/nmc) phase's energy over the polar phase's, in meV per formula unit", "methods_and_checks": ["DFT, from structures that the learned potential PET-MAD proposed. Each semilocal functional has its own relaxations, and any other method is a single point on those of r²SCAN+rVV10. The nearest checks against measurements follow, for r²SCAN+rVV10. The tetragonal phase's energy over the monoclinic's at 0 K, against the heats of that change in hot HfO2 and ZrO2: 28% too high on 2 values (mark 30%); the change is 98% off. This missed our marks. Whether the dopants with which one lab found a high remanent polarisation (Y, La, Sr, Ba, Nd, Sm and Er) favour polar over monoclinic HfO2, at 6.25%, more than those with a low one (Al, Ga, In, Mg, Co and Ni): 42 of 42 pairs go the right way. This met our marks. The order within either group wasn't tested. Which way HfO2's phases move with more Y, Sr, Ba, Mg or Ce, against experiment: 5 of 6 go the right way. This met our marks. The wrong one is Mg's."], "members": [{"member": "La", "note": "Its own record lists a doubt. The cell that is listed as tetragonal is so only on average. It has distorted with the cell's own period, and only 57% of the Hf and Zr that could have eight bonds keep them. An undistorted tetragonal phase would lie higher.", "r²SCAN+rVV10": 26.0, "r²SCAN": 26.0, "PBEsol": 20.8, "LDA": 14.1, "HSE06": 21.4}, {"member": "Al", "r²SCAN+rVV10": 20.1, "r²SCAN": 23.9, "PBEsol": 19.1, "LDA": 8.7, "HSE06": 24.3}, {"member": "Y", "note": "Its own record lists a doubt. Of the Hf and Zr that could have eight bonds in the tetragonal cell, fewer keep them in r²SCAN (57%) than in r²SCAN+rVV10 (100%). So that cell has distorted there, and part of the difference between the functionals is one of structure.", "r²SCAN+rVV10": 24.6, "PBEsol": 23.7, "LDA": 9.0, "HSE06": 27.7}, {"member": "Gd", "note": "Its own record lists a doubt. Of the Hf and Zr that could have eight bonds in the tetragonal cell, fewer keep them in r²SCAN (53%) than in r²SCAN+rVV10 (99%). So that cell has distorted there, and part of the difference between the functionals is one of structure.", "r²SCAN+rVV10": 22.7, "PBEsol": 20.1, "LDA": 6.5, "HSE06": 23.4}, {"member": "Ga", "r²SCAN+rVV10": 22.2, "r²SCAN": 24.4, "PBEsol": 21.5, "LDA": 9.0, "HSE06": 24.3}]}, {"quantity": "the polar phase's gap, in eV", "methods_and_checks": ["DFT, from structures that the learned potential PET-MAD proposed. Each semilocal functional has its own relaxations, and any other method is a single point on those of r²SCAN+rVV10. The gap counts a defect's level. The nearest checks against measurements follow. The HSE06 gap, against a film of Hf0.5Zr0.5O2: 6% too high on 1 value (mark 10%). This met our marks."], "members": [{"member": "La", "r²SCAN+rVV10": 3.87, "r²SCAN": 3.91, "PBEsol": 3.41, "LDA": 3.39, "HSE06": 4.93}, {"member": "Al", "r²SCAN+rVV10": 4.15, "r²SCAN": 4.23, "PBEsol": 3.71, "LDA": 3.67, "HSE06": 5.31}, {"member": "Y", "r²SCAN+rVV10": 3.88, "r²SCAN": 3.96, "PBEsol": 3.5, "LDA": 3.46, "HSE06": 5.04}, {"member": "Gd", "r²SCAN+rVV10": 3.74, "r²SCAN": 3.8, "PBEsol": 3.34, "LDA": 3.3, "HSE06": 4.83}, {"member": "Ga", "r²SCAN+rVV10": 3.95, "r²SCAN": 3.98, "PBEsol": 3.52, "LDA": 3.51, "HSE06": 5.06}], "agreement": {"margin": 0.03, "all methods": {"on_each_member's_sign": {"agree": 5, "disagree": 0}, "on_each_pair's_order": {"agree": 8, "disagree": 0, "too_close_to_tell": 2}}, "r²SCAN against r²SCAN+rVV10": {"on_each_member's_sign": {"agree": 5, "disagree": 0}, "on_each_pair's_order": {"agree": 8, "disagree": 0, "too_close_to_tell": 2}, "mean_difference": 0.058, "mean_absolute_difference_as_percent_of_the_mean_size": 1.5, "mean_absolute_difference_in_changes_between_members_as_percent_of_their_mean_size": 15.6}, "PBEsol against r²SCAN+rVV10": {"on_each_member's_sign": {"agree": 5, "disagree": 0}, "on_each_pair's_order": {"agree": 8, "disagree": 0, "too_close_to_tell": 2}, "mean_difference": -0.422, "mean_absolute_difference_as_percent_of_the_mean_size": 10.8, "mean_absolute_difference_in_changes_between_members_as_percent_of_their_mean_size": 22.2}, "LDA against r²SCAN+rVV10": {"on_each_member's_sign": {"agree": 5, "disagree": 0}, "on_each_pair's_order": {"agree": 9, "disagree": 0, "too_close_to_tell": 1}, "mean_difference": -0.452, "mean_absolute_difference_as_percent_of_the_mean_size": 11.5, "mean_absolute_difference_in_changes_between_members_as_percent_of_their_mean_size": 17.8}, "HSE06 against r²SCAN+rVV10": {"on_each_member's_sign": {"agree": 5, "disagree": 0}, "on_each_pair's_order": {"agree": 8, "disagree": 0, "too_close_to_tell": 2}, "mean_difference": 1.12, "mean_absolute_difference_as_percent_of_the_mean_size": 28.5, "mean_absolute_difference_in_changes_between_members_as_percent_of_their_mean_size": 30.0}}}, {"quantity": "the barrier to uniform reversal by the tetragonal structure, in meV per formula unit", "methods_and_checks": ["DFT, from structures that the learned potential PET-MAD proposed. Each semilocal functional has its own relaxations, and any other method is a single point on those of r²SCAN+rVV10. A barrier is its top over the starting state, so it leaves out the larger climb from any lower structure on the way. Barriers have no measured values. The nearest checks against measurements follow, for r²SCAN+rVV10. The steepest slope of a uniform reversal's energy against its polarisation, on the route where it's least, against the coercive fields along c of (111) HfO2 films with Ce, Y or Zr: 7.7 times as large on 5 values (mark 50%). This missed our marks. Films switch by nuclei and moving walls."], "members": [{"member": "La", "r²SCAN+rVV10": 55.8, "r²SCAN": 53.0, "PBEsol": 51.6, "LDA": 51.6, "HSE06": 50.5}, {"member": "Al", "r²SCAN+rVV10": 47.1, "r²SCAN": 47.6, "PBEsol": 45.0, "LDA": 41.3, "HSE06": 47.5}, {"member": "Y", "r²SCAN+rVV10": 47.1, "r²SCAN": 47.9, "PBEsol": 45.1, "LDA": 41.1, "HSE06": 45.8}, {"member": "Gd", "r²SCAN+rVV10": 42.7, "r²SCAN": 41.6, "PBEsol": 40.2, "LDA": 36.9, "HSE06": 40.4}, {"member": "Ga", "r²SCAN+rVV10": 51.5, "r²SCAN": 51.8, "PBEsol": 49.3, "LDA": 50.2, "HSE06": 47.6}], "agreement": {"margin": 2.0, "all methods": {"on_each_member's_sign": {"agree": 5, "disagree": 0}, "on_each_pair's_order": {"agree": 6, "disagree": 0, "too_close_to_tell": 4}}, "r²SCAN against r²SCAN+rVV10": {"on_each_member's_sign": {"agree": 5, "disagree": 0}, "on_each_pair's_order": {"agree": 8, "disagree": 0, "too_close_to_tell": 2}, "mean_difference": -0.46, "mean_absolute_difference_as_percent_of_the_mean_size": 2.3, "mean_absolute_difference_in_changes_between_members_as_percent_of_their_mean_size": 28.8}, "PBEsol against r²SCAN+rVV10": {"on_each_member's_sign": {"agree": 5, "disagree": 0}, "on_each_pair's_order": {"agree": 9, "disagree": 0, "too_close_to_tell": 1}, "mean_difference": -2.6, "mean_absolute_difference_as_percent_of_the_mean_size": 5.3, "mean_absolute_difference_in_changes_between_members_as_percent_of_their_mean_size": 15.7}, "LDA against r²SCAN+rVV10": {"on_each_member's_sign": {"agree": 5, "disagree": 0}, "on_each_pair's_order": {"agree": 8, "disagree": 0, "too_close_to_tell": 2}, "mean_difference": -4.62, "mean_absolute_difference_as_percent_of_the_mean_size": 9.5, "mean_absolute_difference_in_changes_between_members_as_percent_of_their_mean_size": 35.9}, "HSE06 against r²SCAN+rVV10": {"on_each_member's_sign": {"agree": 5, "disagree": 0}, "on_each_pair's_order": {"agree": 7, "disagree": 0, "too_close_to_tell": 3}, "mean_difference": -2.48, "mean_absolute_difference_as_percent_of_the_mean_size": 5.4, "mean_absolute_difference_in_changes_between_members_as_percent_of_their_mean_size": 45.8}}}, {"quantity": "the barrier to uniform reversal across the cation planes, in meV per formula unit", "methods_and_checks": ["DFT, from structures that the learned potential PET-MAD proposed. Each semilocal functional has its own relaxations, and any other method is a single point on those of r²SCAN+rVV10. A barrier is its top over the starting state, so it leaves out the larger climb from any lower structure on the way. Barriers have no measured values. The nearest checks against measurements follow, for r²SCAN+rVV10. The steepest slope of a uniform reversal's energy against its polarisation, on the route where it's least, against the coercive fields along c of (111) HfO2 films with Ce, Y or Zr: 7.7 times as large on 5 values (mark 50%). This missed our marks. Films switch by nuclei and moving walls."], "members": [{"member": "La", "r²SCAN+rVV10": 142.5, "r²SCAN": 153.8, "PBEsol": 144.6, "LDA": 142.1, "HSE06": 170.6}, {"member": "Al", "r²SCAN+rVV10": 135.8, "r²SCAN": 148.7, "PBEsol": 137.4, "LDA": 133.6, "HSE06": 165.6}, {"member": "Y", "r²SCAN+rVV10": 149.1, "r²SCAN": 160.0, "PBEsol": 150.3, "LDA": 147.8, "HSE06": 178.3}, {"member": "Gd", "r²SCAN+rVV10": 147.1, "r²SCAN": 158.4, "PBEsol": 148.9, "LDA": 147.4, "HSE06": 175.9}, {"member": "Ga", "r²SCAN+rVV10": 135.4, "r²SCAN": 147.6, "PBEsol": 136.9, "LDA": 133.1, "HSE06": 165.3}], "agreement": {"margin": 2.0, "all methods": {"on_each_member's_sign": {"agree": 5, "disagree": 0}, "on_each_pair's_order": {"agree": 8, "disagree": 0, "too_close_to_tell": 2}}, "r²SCAN against r²SCAN+rVV10": {"on_each_member's_sign": {"agree": 5, "disagree": 0}, "on_each_pair's_order": {"agree": 8, "disagree": 0, "too_close_to_tell": 2}, "mean_difference": 11.7, "mean_absolute_difference_as_percent_of_the_mean_size": 8.3, "mean_absolute_difference_in_changes_between_members_as_percent_of_their_mean_size": 12.7}, "PBEsol against r²SCAN+rVV10": {"on_each_member's_sign": {"agree": 5, "disagree": 0}, "on_each_pair's_order": {"agree": 8, "disagree": 0, "too_close_to_tell": 2}, "mean_difference": 1.64, "mean_absolute_difference_as_percent_of_the_mean_size": 1.2, "mean_absolute_difference_in_changes_between_members_as_percent_of_their_mean_size": 5.4}, "LDA against r²SCAN+rVV10": {"on_each_member's_sign": {"agree": 5, "disagree": 0}, "on_each_pair's_order": {"agree": 8, "disagree": 0, "too_close_to_tell": 2}, "mean_difference": -1.18, "mean_absolute_difference_as_percent_of_the_mean_size": 0.9, "mean_absolute_difference_in_changes_between_members_as_percent_of_their_mean_size": 18.1}, "HSE06 against r²SCAN+rVV10": {"on_each_member's_sign": {"agree": 5, "disagree": 0}, "on_each_pair's_order": {"agree": 8, "disagree": 0, "too_close_to_tell": 2}, "mean_difference": 29.2, "mean_absolute_difference_as_percent_of_the_mean_size": 20.5, "mean_absolute_difference_in_changes_between_members_as_percent_of_their_mean_size": 11.9}}}, {"quantity": "the barrier on the lowest free path found, in meV per formula unit", "methods_and_checks": ["DFT, from structures that the learned potential PET-MAD proposed. Each semilocal functional has its own relaxations, and any other method is a single point on those of r²SCAN+rVV10. A barrier is its top over the starting state, so it leaves out the larger climb from any lower structure on the way. On a free path the rows of atoms needn't reverse in step, so its barrier depends on the cell's size. The main method is r²SCAN+rVV10. The other methods have only the saddle that is highest in the main one. Barriers have no measured values. The nearest checks against measurements follow, for r²SCAN+rVV10. The steepest slope of a uniform reversal's energy against its polarisation, on the route where it's least, against the coercive fields along c of (111) HfO2 films with Ce, Y or Zr: 7.7 times as large on 5 values (mark 50%). This missed our marks. Films switch by nuclei and moving walls."], "members": [{"member": "La", "r²SCAN+rVV10": 39.6, "r²SCAN": 38.4, "PBEsol": 35.2, "LDA": 32.7, "HSE06": 33.8}, {"member": "Al", "r²SCAN+rVV10": 33.8, "r²SCAN": 33.0, "PBEsol": 33.7, "LDA": 30.7, "HSE06": 32.0}, {"member": "Y", "r²SCAN+rVV10": 42.4, "r²SCAN": 43.3, "PBEsol": 40.2, "LDA": 35.6, "HSE06": 41.1}, {"member": "Gd", "r²SCAN+rVV10": 38.0, "r²SCAN": 38.2, "PBEsol": 35.5, "LDA": 31.2, "HSE06": 36.0}, {"member": "Ga", "r²SCAN+rVV10": 44.8, "r²SCAN": 42.5, "PBEsol": 42.6, "LDA": 41.7, "HSE06": 41.6}], "agreement": {"margin": 2.0, "all methods": {"on_each_member's_sign": {"agree": 5, "disagree": 0}, "on_each_pair's_order": {"agree": 6, "disagree": 0, "too_close_to_tell": 4}}, "r²SCAN against r²SCAN+rVV10": {"on_each_member's_sign": {"agree": 5, "disagree": 0}, "on_each_pair's_order": {"agree": 8, "disagree": 0, "too_close_to_tell": 2}, "mean_difference": -0.64, "mean_absolute_difference_as_percent_of_the_mean_size": 2.7, "mean_absolute_difference_in_changes_between_members_as_percent_of_their_mean_size": 29.5}, "PBEsol against r²SCAN+rVV10": {"on_each_member's_sign": {"agree": 5, "disagree": 0}, "on_each_pair's_order": {"agree": 7, "disagree": 0, "too_close_to_tell": 3}, "mean_difference": -2.28, "mean_absolute_difference_as_percent_of_the_mean_size": 5.7, "mean_absolute_difference_in_changes_between_members_as_percent_of_their_mean_size": 33.7}, "LDA against r²SCAN+rVV10": {"on_each_member's_sign": {"agree": 5, "disagree": 0}, "on_each_pair's_order": {"agree": 7, "disagree": 0, "too_close_to_tell": 3}, "mean_difference": -5.34, "mean_absolute_difference_as_percent_of_the_mean_size": 13.4, "mean_absolute_difference_in_changes_between_members_as_percent_of_their_mean_size": 42.8}, "HSE06 against r²SCAN+rVV10": {"on_each_member's_sign": {"agree": 5, "disagree": 0}, "on_each_pair's_order": {"agree": 7, "disagree": 0, "too_close_to_tell": 3}, "mean_difference": -2.82, "mean_absolute_difference_as_percent_of_the_mean_size": 7.1, "mean_absolute_difference_in_changes_between_members_as_percent_of_their_mean_size": 39.4}}}, {"quantity": "the polarisation that reverses by the tetragonal structure, in μC/cm²", "methods_and_checks": ["DFT, from structures that the learned potential PET-MAD proposed. Each semilocal functional has its own relaxations, and any other method is a single point on those of r²SCAN+rVV10. The nearest checks against measurements follow, for r²SCAN+rVV10. The polarisation by the tetragonal route, against spontaneous ones inferred from Y-doped HfO2 films: 12% off on 3 values (mark 20%). This met our marks. That polarisation, against √3 times the remanent one of (111) HfO2 films with Ce, Y or Zr: 2.1 times as large on 5 values (mark 20%); the changes are 46% off; 2 of 2 go the right way. This missed our marks. A remanent value counts only the part of a film that is polar and switches."], "members": [{"member": "La", "r²SCAN+rVV10": 48.5, "r²SCAN": 46.8, "PBEsol": 49.1, "LDA": 50.9}, {"member": "Al", "r²SCAN+rVV10": 48.0, "r²SCAN": 46.0, "PBEsol": 48.8, "LDA": 51.0}, {"member": "Y", "r²SCAN+rVV10": 49.6, "r²SCAN": 48.0, "PBEsol": 50.3, "LDA": 52.2}, {"member": "Gd", "r²SCAN+rVV10": 48.5, "r²SCAN": 46.8, "PBEsol": 49.1, "LDA": 50.8}, {"member": "Ga", "r²SCAN+rVV10": 48.1, "r²SCAN": 46.2, "PBEsol": 48.9, "LDA": 50.9}], "agreement": {"margin": 0.3, "all methods": {"on_each_member's_sign": {"agree": 5, "disagree": 0}, "on_each_pair's_order": {"agree": 4, "disagree": 0, "too_close_to_tell": 6}}, "r²SCAN against r²SCAN+rVV10": {"on_each_member's_sign": {"agree": 5, "disagree": 0}, "on_each_pair's_order": {"agree": 8, "disagree": 0, "too_close_to_tell": 2}, "mean_difference": -1.78, "mean_absolute_difference_as_percent_of_the_mean_size": 3.7, "mean_absolute_difference_in_changes_between_members_as_percent_of_their_mean_size": 27.8}, "PBEsol against r²SCAN+rVV10": {"on_each_member's_sign": {"agree": 5, "disagree": 0}, "on_each_pair's_order": {"agree": 4, "disagree": 0, "too_close_to_tell": 6}, "mean_difference": 0.7, "mean_absolute_difference_as_percent_of_the_mean_size": 1.4, "mean_absolute_difference_in_changes_between_members_as_percent_of_their_mean_size": 16.7}, "LDA against r²SCAN+rVV10": {"on_each_member's_sign": {"agree": 5, "disagree": 0}, "on_each_pair's_order": {"agree": 4, "disagree": 0, "too_close_to_tell": 6}, "mean_difference": 2.62, "mean_absolute_difference_as_percent_of_the_mean_size": 5.4, "mean_absolute_difference_in_changes_between_members_as_percent_of_their_mean_size": 50.0}}}, {"quantity": "the polarisation that reverses across the cation planes, in μC/cm²", "methods_and_checks": ["DFT, from structures that the learned potential PET-MAD proposed. Each semilocal functional has its own relaxations, and any other method is a single point on those of r²SCAN+rVV10. The nearest checks against measurements follow, for r²SCAN+rVV10. The polarisation by the tetragonal route, against spontaneous ones inferred from Y-doped HfO2 films: 12% off on 3 values (mark 20%). This met our marks. That polarisation, against √3 times the remanent one of (111) HfO2 films with Ce, Y or Zr: 2.1 times as large on 5 values (mark 20%); the changes are 46% off; 2 of 2 go the right way. This missed our marks. A remanent value counts only the part of a film that is polar and switches."], "members": [{"member": "La", "r²SCAN+rVV10": 66.0, "r²SCAN": 67.2, "PBEsol": 65.9, "LDA": 65.8}, {"member": "Al", "r²SCAN+rVV10": 70.6, "r²SCAN": 71.9, "PBEsol": 70.1, "LDA": 69.7}, {"member": "Y", "r²SCAN+rVV10": 66.6, "r²SCAN": 67.7, "PBEsol": 66.4, "LDA": 66.4}, {"member": "Gd", "r²SCAN+rVV10": 66.9, "r²SCAN": 68.2, "PBEsol": 66.8, "LDA": 66.9}, {"member": "Ga", "r²SCAN+rVV10": 68.2, "r²SCAN": 69.4, "PBEsol": 67.8, "LDA": 67.9}], "agreement": {"margin": 0.3, "all methods": {"on_each_member's_sign": {"agree": 5, "disagree": 0}, "on_each_pair's_order": {"agree": 9, "disagree": 0, "too_close_to_tell": 1}}, "r²SCAN against r²SCAN+rVV10": {"on_each_member's_sign": {"agree": 5, "disagree": 0}, "on_each_pair's_order": {"agree": 9, "disagree": 0, "too_close_to_tell": 1}, "mean_difference": 1.22, "mean_absolute_difference_as_percent_of_the_mean_size": 1.8, "mean_absolute_difference_in_changes_between_members_as_percent_of_their_mean_size": 4.6}, "PBEsol against r²SCAN+rVV10": {"on_each_member's_sign": {"agree": 5, "disagree": 0}, "on_each_pair's_order": {"agree": 9, "disagree": 0, "too_close_to_tell": 1}, "mean_difference": -0.26, "mean_absolute_difference_as_percent_of_the_mean_size": 0.4, "mean_absolute_difference_in_changes_between_members_as_percent_of_their_mean_size": 10.2}, "LDA against r²SCAN+rVV10": {"on_each_member's_sign": {"agree": 5, "disagree": 0}, "on_each_pair's_order": {"agree": 9, "disagree": 0, "too_close_to_tell": 1}, "mean_difference": -0.32, "mean_absolute_difference_as_percent_of_the_mean_size": 0.5, "mean_absolute_difference_in_changes_between_members_as_percent_of_their_mean_size": 17.6}}}]}